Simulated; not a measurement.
{"formula": "BaBi2O4", "space_group": "C2/m", "property": "point defect", "of": {"defect": "Sn on Bi's site", "site": ["Bi", "4i", 0.4296, 0, 0.736]}, "method": {"name": "r²SCAN+rVV10 supercell at one k-point, searched from several starting structures in PBEsol, relaxed in VASP, given its energies by single points in our DFT code, corrected for its size, and set against HSE06's band edges", "program": "VASP 6.6.1 for the supercells' structures, with our DFT code for their energies, our DFT code for the band edges and the permittivity, and pydefect 0.10.1 for the correction", "known_error": "Twenty donors' levels were 0.15 eV from measured ones on average, but the seven deeper than 0.1 eV were 0.4 off and the worst 1.4; formation energies were 0.5 eV off for Schottky and Frenkel pairs, nearly all in halides, and a like calculation of neutral oxygen vacancies was 0.8 eV off. All those tests but the oxygen vacancies' had VASP's energies for the supercells, and not our DFT code's. The cells weren't relaxed again in our DFT code, which would usually change the energies only slightly. A capture's relaxation and emission peak are more sensitive to that."}, "notes": ["Only the nearest neighbours are listed, so longer bonds may be left out. In such a compound of Bi, HSE06's gap may be too wide as well as too narrow, and the levels' depths err with it. The edges' error also passes into the formation energies of charged states, and of those with a shallow or localised carrier.", "The remaining notes are on the crystal's structure and ground state.", "Without spin–orbit coupling, a wide gap in r²SCAN+rVV10 of an oxide of Bi is typically within about 10% of the measured edge of absorption.", "With spin–orbit coupling a gap in r²SCAN+rVV10 is usually too narrow, so it needn't be nearer the real one than the gap without."], "caution": "Some of these results are doubtful; see the notes after them.", "values": {"host_band_gap_eV": 3.72, "stable_charges": [1, -1], "transition_levels": [{"charges": "+1/-1", "above_valence_band_eV": 2.19, "below_conduction_band_eV": 1.53}], "formation_energy_with_fermi_level_at_valence_band_top_eV": {"+1": -0.36, "0": 2.13, "-1": 4.02}, "formation_energy_with_fermi_level_in_mid_gap_eV": 1.5, "growth_for_these_energies": {"favours_the_defect": "most", "chemical_potentials_from_elements_at_0_K_eV": {"Sn": -1.88, "Bi": 0.0}, "in_equilibrium_with": ["elemental Bi", "solid Bi₂O₃ from the Materials Project", "solid BaSnO₃"]}, "capture_of_a_carrier": {"charge_before": -1, "captures": "hole", "zero_phonon_line_eV": 1.89, "relaxation_energy_eV": 0.76, "mean_phonon_energy_meV": 39, "huang_rhys_factor": 19.4, "classical_barrier_to_nonradiative_capture_eV": 0.42, "emission_peak_if_radiative_eV": 1.13, "emission_width_at_300_K_eV": 0.51}}, "structure": {"cell": {"a": 19.614, "b": 4.425, "c": 6.076, "beta": 91.65}, "sites": [["Ba", "4i", 0.232, 0, 0.2672], ["Bi", "4i", 0.0993, 0, 0.8142], ["Bi", "4i", 0.4296, 0, 0.736], ["O", "4i", 0.0843, 0, 0.165], ["O", "4i", 0.2022, 0, 0.8403], ["O", "4i", 0.3367, 0, 0.5785], ["O", "4i", 0.4033, 0, 0.0739]], "relaxed_in": "r²SCAN+rVV10", "starting_structure": "a calculated one, made by putting other elements into a structure from the Materials Project or the Crystallography Open Database and relaxing it with the learned potential PET-OMat"}, "ground_state": {"method": "r²SCAN+rVV10", "program": "our DFT code", "energy_above_hull_meV_per_atom": 0, "magnetic_order": "none"}, "notes_on_the_results": {"notes": ["Charges from +1 to −1 were calculated, in a supercell of 56 atoms whose images lie 10.7 Å apart. There, at one mean-value k-point, away from Γ, VASP relaxed ten defect structures with PBEsol, and then, with r²SCAN+rVV10, the best at each charge that the defect held. A relaxation stops, often at its first step in the second functional, once it is predicted to gain under 4 meV more in the first or 8 meV in the second, and that gain is counted. One that runs out of steps may have up to 50 meV left. The size correction (after Kumagai and Oba) uses a static permittivity of 9 to 38 by axis. Of two sites it is on the one that is lowest at a charge of −1, by 0.05 eV in PBEsol. Its other charges were started only there, and on another site its levels may differ.", "Aligned by the mean electrostatic potential, HSE06's valence-band top lies 0.52 eV below r²SCAN+rVV10's, and its conduction-band bottom 0.19 eV above r²SCAN+rVV10's, whose gap is 3.02 eV with the supercell's settings. These values leave out spin–orbit coupling, which narrows the ground state's gap by 0.16 eV. Unless it is said below, a deep level stays put while those edges move, so its depth changes by that edge's shift.", "The formation energies and levels are from single points in our DFT code with r²SCAN+rVV10, at the same k-point, on the structures that VASP relaxed: the perfect cell's and the defect's at charges of +1, 0 and −1. The elements' energies are our DFT code's too, as the chemical potentials are. The structures, the spins, the orbitals that decide which states count and the relaxation that follows a capture are VASP's. So are r²SCAN's own gap and band edges above, and the energy by which the perfect crystal traps a carrier, which therefore compares only roughly with the energies here.", "The level (+1/−1) takes more than one electron at once (negative U), and there the charge 0 lies 0.30 eV higher.", "At a charge of −1, it has 4 O at 2.01 to 2.34 Å, where Bi had 4 O at 2.03 to 2.31 Å. At a charge of +1, it has 5 O at 1.96 to 2.14 Å, where Bi had 4 O at 2.03 to 2.31 Å, and lies 0.5 Å off the site, and one O atom has moved 1.1 Å towards the defect's site.", "At a charge of −1 the defect can capture a hole from the valence-band top, which frees 1.89 eV. The atoms then move, by 4.2 amu^½ Å in mass-weighted distance, and give 0.76 eV to phonons, so the emission peaks at 1.13 eV. Of that relaxation, 0.27 eV is the correction for the cell's size, mostly for the ions' polarisation beyond it. The motion and its forces are only those within the cell. By the forces that set off that motion, the phonons' mean energy is 39 meV, and so the Huang–Rhys factor is 19. That makes the band 0.41 eV wide at half its height in the cold, and 0.51 eV at 300 K. The two states' parabolas cross 0.42 eV up, which is the classical barrier to capture without light. Any error in HSE06's gap passes into these energies. This capture is at the level (0/−1), 1.89 eV above the valence-band top and 1.83 eV below the conduction-band bottom. That isn't among the levels above, since the state at a charge of 0 misses being stable by 0.30 eV where it comes nearest. In that state, with one unpaired electron and 56% of the atoms' spin on one Sn and one O, it has 4 O at 1.97 to 2.20 Å, where Bi had 4 O at 2.03 to 2.31 Å. Stiff modes rule the phonons' mean energy, so the Huang–Rhys factor is a lower bound. The hole is taken from its band's edge, though by this method it first traps itself in this crystal, by 0.50 eV, which would lower the zero-phonon line by as much. In our tests in GaN, this method's emission peaks were 0.15 to 0.9 eV too low.", "O₂ is taken as no richer than at 1000 K and 1 bar, and all else is at 0 K. With the Fermi level less than 0.36 eV above the valence-band top its energy is below zero, so it would form until it had pushed the Fermi level back.", "The remaining notes are on the crystal's structure and ground state.", "The crystal's relaxation moved far from the starting structure."]}, "run_times": {"this_property": ["Our DFT code, r²SCAN single point (14 atoms, 36 k-points): 8 s on 4 vCPUs (AMD EPYC 9R45).", "Our DFT code, r²SCAN single point (14 atoms, 144 k-points): 12 s on 16 vCPUs (AMD EPYC).", "Our DFT code, r²SCAN single point with band energies, 4 runs (14 atoms): from 13 s (100 k-points, bands at 4 k-points) to 29 s (36 k-points, bands at 90 k-points) on 4 vCPUs (Intel Xeon), summing to 86 s.", "Our DFT code, HSE06 single point with band energies (14 atoms, 25 k-points, bands at 6 k-points): 93 s on 16 vCPUs (AMD EPYC).", "Our DFT code, r²SCAN DFPT Γ-point phonons, permittivity and Born charges with their ground state (14 atoms, 36 k-points, further k-points of its own for the field's response): 1.7 min on 4 vCPUs (Intel Xeon 6975P-C).", "pydefect, finite-size charge corrections, 10 runs: 2 s each on 4 vCPUs (AMD EPYC), summing to 20 s.", "Our DFT code, r²SCAN+rVV10 single point, 4 runs (56 atoms, 1 k-point): from 24 s (charged cell) to 50 s (spin-polarised) on 4 vCPUs (Intel Xeon), summing to 2.2 min.", "Our DFT code, r²SCAN+rVV10 single point with band energies (14 atoms, 100 k-points, bands at 4 k-points): 35 s on 4 vCPUs (Intel Xeon).", "Its runs, timed or not, include those on the perfect crystal, and any on an element, but not those behind its hull of competing phases."]}}